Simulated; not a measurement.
{"formula": "HfZr3As2P2", "space_group": "P3m1", "property": "orbital make-up of the electronic states", "method": {"name": "r²SCAN, with Löwdin's projections of the states", "program": "our DFT code", "known_error": "In our tests on 61 crystals, our DFT code and VASP agreed within 0.05 eV on a centre and 1 point on a share nine times in ten, but another choice of orbitals often changes a share by 10 to 60% of itself, and typically moves a centre by 0.1 eV, or by 0.3 for an early metal's d and 0.7 for a metal's p."}, "notes": ["Our DFT code projects the states on free atoms' orbitals, made orthogonal by Löwdin's method, and our own script averages over energy, so counts and shares are approximate.", "A shell's centre is the mean energy of the middle 80% of its filled states, over all its element's atoms, and its marks are the means around their 10% and 90% points. Its count includes its share of the bonds, so a formally empty shell has one too.", "Energies are from the Fermi level, and states are counted down to −17 eV. A shell may have gaps between its marks, so its centre is a mean and needn't be a level. Weight in a distant band can pull a mark far out, and the centre too.", "Densities of states are of both spins, and are converged to about 5%, except beside narrow peaks and in dips. Those at the Fermi level are averaged over about 0.1 eV, so beside a steep edge they take in its tail.", "The rest of the states lies in shells that aren't named, such as most elements' outer s, or in no orbital, as between the atoms. Most metals' empty p shells aren't projected on, so their neighbours' counts and shares take in part of that weight.", "These states are calculated without spin–orbit coupling, which would split Hf 5d."], "values": {"filled_shells": {"Hf 5d": {"electrons_per_atom": 3.1, "centre_eV": null, "lower_mark_eV": null, "upper_mark_eV": -0.7}, "Zr 4d": {"electrons_per_atom": 3.1, "centre_eV": -3.1, "lower_mark_eV": null, "upper_mark_eV": -0.6}, "As 4s": {"electrons_per_atom": 1.5, "centre_eV": -11.36, "lower_mark_eV": -12.1, "upper_mark_eV": -10.0}, "As 4p": {"electrons_per_atom": 3.8, "centre_eV": -3.36, "lower_mark_eV": -5.2, "upper_mark_eV": -1.8}, "P 3p": {"electrons_per_atom": 3.7, "centre_eV": -4.3, "lower_mark_eV": -5.8, "upper_mark_eV": -2.9}}, "states_at_the_fermi_level_per_eV_per_atom": 0.26, "mean_states_per_eV_per_atom_in_ranges_from_the_fermi_level": {"−1.5 to 0 eV": 0.34, "−0.3 to 0 eV": 0.24, "0 to 0.3 eV": 0.27, "0 to 1.5 eV": 0.46}, "shares_at_the_fermi_level_percent": {"Zr 4d": 68, "Hf 5d": 19, "As 4p": 4, "P 3p": 3, "the rest": 5}, "states_at_the_fermi_level_per_eV_per_atom_of_its_element": {"Hf 5d": 0.41, "Zr 4d": 0.47, "As 4s": 0.005, "As 4p": 0.043, "P 3p": 0.03}}, "structure": {"cell": {"a": 3.747, "c": 12.681}, "sites": [["Hf", "1a", 0, 0, 0], ["Zr", "1a", 0, 0, 0.2749], ["Zr", "1b", "1/3", "2/3", 0.4994], ["Zr", "1b", "1/3", "2/3", 0.777], ["As", "1a", 0, 0, 0.6385], ["As", "1b", "1/3", "2/3", 0.1352], ["P", "1c", "2/3", "1/3", 0.3871], ["P", "1c", "2/3", "1/3", 0.8908]], "relaxed_in": "r²SCAN", "starting_structure": "a calculated one from the Open Quantum Materials Database"}, "ground_state": {"method": "r²SCAN", "program": "our DFT code", "energy_above_hull_meV_per_atom": 0, "magnetic_order": "none"}, "notes_on_the_results": {"notes": ["Part of Hf 5d lies far down, among the s bands, which pull its lower mark down to −9.3 eV, and can pull its centre too, which comes out at −3.50 eV, so neither is given as a value.", "Part of Zr 4d lies far down, among the s bands, which pull its lower mark down to −8.1 eV, so that isn't given as a value.", "Within 1.5 eV of the Fermi level the density of states, per eV and atom and averaged over about 0.1 eV, is highest (0.88) at the upper end of that range. Within 1.5 eV of the Fermi level it is lowest (0.23) at −0.15 eV."]}, "run_times": {"this_property": ["Our DFT code, r²SCAN single point with density of states (8 atoms, 363 k-points, 2,400-point k-mesh for the density of states): 24 s on 16 vCPUs (AMD EPYC)."]}}